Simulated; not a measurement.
{"step": "Rh(CH2CHCH2)(CH2CHCH)* → Rh(CH2CHCH2)* + CH2CHCH*", "covered_by": "Al*, 12 in the cell, or 11.9 a nm²", "face": "RhAl(110)", "about": "Part of a network of reactions for the thermal atomic layer deposition of RhAl on itself. The slab was cut from the crystal at rev-vdW-DF2's lattice (a = 2.990 Å), and is 6.4 Å thick, with its lowest 50% of atoms held and Al and Rh outermost. In rev-vdW-DF2 it had the lowest surface energy of 8 endings of 5 low-index faces that aren't polar, each in its smallest cell, at chemical potentials midway between those of the film's equilibria with its two neighbouring solids. In rev-vdW-DF2's tests of this slab with Cl, CO and an adatom, a finer k-mesh than the energies' moved an energy of adsorption by up to 0.04 eV (2.3%), a wider cell (where the site was the same) by 0.009 eV (0.5%), and more held layers by 0.06 eV (3.7%), where the percentages are of those energies' mean size.", "method": "Plane-wave PAW DFT in our DFT code. rev-vdW-DF2 made the structures and vibrations, from starts that learned potentials proposed, and r²SCAN+rVV10, optB88-vdW and RPBE are single points on those structures. optB88-vdW is close kin to rev-vdW-DF2, so their agreement shows little. RPBE has no dispersion, so it binds large fragments too weakly, to the slab and to each other. A star marks what is adsorbed. Energies are electronic, with no zero-point energy unless they say so. PET-MAD ran with D3 dispersion. The slab is Al32Rh32, with its lowest 32 atoms held, in a cell of 1.01 nm² by 25 Å, with a dipole correction. Its k-mesh is 2×2 shifted for structures and 3×3 for energies, which are extrapolated from a Gaussian smearing of 0.2 eV. Each energy had a search for lower electronic states. rev-vdW-DF2's also tested for a magnet, and the other methods have spin only where it found one. In a bond or a structure the slab's atoms are marked (s) and the layer's (l), and z is from the slab's highest atom under the layer alone. Atoms count as bonded within 1.22 times the sum of their covalent radii plus 0.1 Å, and hollows of different stacking aren't told apart. Wavenumbers are with the slab held still, so by the reduced mass the stretch of a bond to one of its atoms is too low, by up to about half where that atom is much the lighter. The layer is held still too, so the stretch of a heavy atom's bond to one of its light atoms can be several times too low. The layer serves as the surface. Its atoms stay near their places in the lowest arrangement found in which all touch the slab, and none of the slab's moves by over about 1.8 Å. Each energy is taken against that layer alone. Whatever the equation names is added to the whole layer. Whether such a layer would form, or last at a process's temperature, isn't tested here. Each reactant and product is at its lowest found, in a cell of its own with the whole layer.", "the_layer_alone_in_rev-vdW-DF2": {"copies_by_their_bonds": {"Al to 2 Al and 2 Rh": 8, "Al to 2 Al": 4}, "contacts_of_bonding_length_between_copies": {"Al–Al": 20}}, "search": "The learned potential PET-MAD began 32 scans, and refined the lowest. DFT tried 2 of its lowest paths, and a lower one may exist. Moves between sites are taken to be faster than the step.", "known_errors": ["Against 15 barriers of small molecules on Ru, Rh, Ir and NiAl, derived from measurements (three are those of functionals that match molecular beams, one of them RPBE), the mean absolute error was 0.41 eV (46% of the mean size) in rev-vdW-DF2, 0.50 (55%) in r²SCAN+rVV10, 0.35 (39%) in optB88-vdW and 0.16 (18%) in RPBE. On average rev-vdW-DF2 put the 7 from the gas 0.56 eV (77%) too low, the 5 splittings on the surface 0.29 eV (31%) too low and the 3 recombinations 0.28 eV (22%) too high. In rev-vdW-DF2, 29 differences between them of over 0.2 eV (0.87 on average) were 58% off, and 86% had the right sign. So rev-vdW-DF2 missed our pass mark (0.2 eV and 25%, with differences under 50% off and 85% right in sign). RPBE met it. Trends between faces are barely tested. No measured case had a halogen, a precursor or a large ligand, or was on Mo or a silicide.", "In all 26 whole reactions that were checked against tabulated enthalpies (of metal halides, carbonyls and RuO₄), all four methods put the way from the gaseous precursor to the film too far uphill, by a mean 1.6 to 1.9 eV a molecule (47% to 57% of the mean size). Their spread doesn't show this error, and how it's shared among the steps is unknown.", "That check is of clean faces. Among spectators only two values were checked, water's binding among O on Ru and CO's barrier to burning among O on Rh (with 0.44 of a layer, against the measured 0.5), and the mean absolute error was 0.18 eV (20% of the mean size) in rev-vdW-DF2, 0.33 (37%) in r²SCAN+rVV10, 0.18 (21%) in optB88-vdW and 0.27 (30%) in RPBE. These are too few for a pass.", "A lower arrangement may exist. A fragment that is no step's reactant has seldom had such a start.", "Of 161 random states and tops on covered faces, a search twice as long from another seed found one lower by over 0.1 eV for 29 (18%), by 1.12 eV at most, and only a higher one for 25. It found one for 1 of the 2 that had none.", "In 14 random cases with no spin in the narrower cells, VASP's r²SCAN+rVV10 gave the saddles' heights over their two ends within 0.008 eV of this program's on average (1.0% of their mean size), and 0.04 eV at worst."], "outcome": "The top is a saddle that was converged on DFT's forces, with a negative curvature along its mode. DFT relaxations from its two sides gave the structures before and after it. Those could stop at 0.05 eV/Å, so either may be a shelf and no true minimum. It's the highest point of a path of several stages, not all of which DFT followed.", "top_above_the_reactants_eV": {"covered": {"rev-vdW-DF2": 0.3, "r²SCAN+rVV10": 0.34, "optB88-vdW": 0.3, "RPBE": 0.4, "range": "0.10 eV, 30% of their mean size (0.04 eV without RPBE)"}}, "top_above_the_products_eV": {"covered": {"rev-vdW-DF2": 1.59, "r²SCAN+rVV10": 1.84, "optB88-vdW": 1.58, "RPBE": 1.94, "range": "0.36 eV, 21% of their mean size (0.26 eV without RPBE)"}}, "reaction_energy_eV": {"covered": {"rev-vdW-DF2": -1.29, "r²SCAN+rVV10": -1.5, "optB88-vdW": -1.28, "RPBE": -1.55, "range": "0.27 eV, 19% of their mean size (0.22 eV without RPBE)", "signs": "agree"}, "clean": {"rev-vdW-DF2": 1.11, "r²SCAN+rVV10": 1.1, "optB88-vdW": 1.07, "RPBE": 0.91}}, "rates": {"about": "By transition-state theory, at kT/h over the highest in free energy of the top and the two sides, with no tunnelling, diffusion or count of equivalent paths. Where two fragments meet, a constant is per site, and is to be multiplied by both coverages. The adsorbate's atoms vibrate harmonically on a rigid slab, with imaginary modes and those under 50 cm⁻¹ raised to that, which understates the entropy of what is loosely bound. They leave out the layer's own vibrations and the entropy of its arrangements.", "°C": [200, 300, 400], "forward": {"rev-vdW-DF2_zero_point_change_to_the_top_eV": -0.05, "rev-vdW-DF2_prefactor_over_the_top_at_300_°C_per_s": "7.8e+12", "log10_rate_constant_per_s": {"rev-vdW-DF2": [10.2, 10.7, 11.0], "r²SCAN+rVV10": [9.7, 10.3, 10.7], "optB88-vdW": [10.2, 10.7, 11.1], "RPBE": [9.1, 9.8, 10.3], "range": [1.1, 0.9, 0.8], "range_without_RPBE": [0.5, 0.4, 0.4]}}, "backward": {"rev-vdW-DF2_zero_point_change_to_the_top_eV": -0.02, "rev-vdW-DF2_prefactor_over_the_top_at_300_°C_per_s": "1.4e+12", "log10_rate_constant_per_s": {"rev-vdW-DF2": [-4.6, -1.7, 0.4], "r²SCAN+rVV10": [-7.3, -3.9, -1.5], "optB88-vdW": [-4.4, -1.5, 0.5], "RPBE": [-8.3, -4.7, -2.2], "range": [3.9, 3.2, 2.7], "range_without_RPBE": [2.9, 2.4, 2.0]}}}, "in_rev-vdW-DF2": {"apart": {"Rh(CH2CHCH2)(CH2CHCH)*": "Rh to 6 Al; C to 1 Al (×3); C to 2 Al", "Rh(CH2CHCH2)*": "Rh to 8 Al and 1 Rh; C to 1 Al", "CH2CHCH*": "C to 2 Al; C to 1 Al (×2)"}, "along_the_path": {"before": {"eV_against_the_top_on_the_structures_mesh": -0.04, "parting_Rh1–C10_Å": 2.54, "bonded": "Rh to 6 Al; C to 1 Al (×4)"}, "top": {"eV_against_the_top_on_the_structures_mesh": 0.0, "parting_Rh1–C10_Å": 2.97, "bonded": "Rh to 6 Al; C to 1 Al (×4)"}, "after": {"eV_against_the_top_on_the_structures_mesh": -0.7, "parting_Rh1–C10_Å": 3.9, "bonded": "Rh to 7 Al and 2 Rh; C to 1 Al (×2); C to 2 Al"}}, "at_the_top": {"bonds_to_the_slab_Å": {"Rh1–Al(l)": [2.4, 2.52, 2.56, 2.57, 2.76], "Rh1–Al(s)": [2.74], "C5–Al(l)": [2.55], "C7–Al(l)": [2.05], "C10–Al(l)": [2.0], "C14–Al(l)": [2.07]}, "own_bonds_Å": {"Rh1–C2": 2.19, "Rh1–C5": 2.3, "C2–C5": 1.41, "C5–C7": 1.5, "C10–C12": 1.35, "C12–C14": 1.5}, "bader_charge_e": -4.09, "bader_charges_e": {"Rh1": -1.86, "C2": -0.12, "C5": -0.12, "C7": -0.63, "C10": -0.69, "C12": -0.04, "C14": -0.68}, "work_function_eV": {"the_layer_alone": 4.58, "with_it": 4.11}, "wavenumbers_cm-1": "35i 86 99 110 123 141 153 158 182 250 299 361 379 425 439 486 503 620 638 695 736 863 878 916 924 939 964 1007 1058 1100 1143 1178 1202 1285 1333 1348 1386 1451 1521 2757 2892 2937 2947 2980 3006 3010 3052 3098", "structure_Å": "Rh1 0.00 0.00 2.67; C2 -0.74 0.28 4.71; H3 -0.27 -0.50 5.30; H4 -1.83 0.34 4.80; C5 -0.02 1.47 4.43; H6 1.01 1.53 4.77; C7 -0.66 2.77 4.05; H8 -1.76 2.73 4.13; H9 -0.27 3.62 4.62; C10 1.90 -1.88 3.96; H11 1.41 -2.64 4.59; C12 2.72 -1.03 4.61; H13 2.89 -1.18 5.68; C14 3.43 0.15 4.02; H15 4.52 0.01 4.25; H16 3.20 1.07 4.61; Al(s) -0.32 -0.79 0.06; Al(l) -0.07 2.50 2.10; Al(l) 1.46 -2.01 2.01; Al(l) 2.65 0.59 2.16; Al(l) -1.34 -2.13 2.57; Al(l) -2.24 0.43 1.91"}}, "notes": ["On the clean face's lowest proposed path DFT found no saddle, as it only falls towards the products, so there is no top to compare.", "Rh(CH2CHCH2)* is bound differently on the clean face (Rh to 2 Al and 1 Rh), so the two faces' values are of unlike states."], "run_times": ["a search for a fragment's layers with the learned potential PET-MAD (84 atoms): 952 s on 16 vCPUs (AMD EPYC).", "anneals by molecular dynamics, and relaxations with a learned potential, and not DFT (76 atoms): 121 s on one shared H100.", "relaxations with a learned potential, and not DFT (76 atoms): 1 s on one shared H100.", "rev-vdW-DF2 relaxation of a slab in our DFT code, 5 runs (76 atoms): 30 to 108 s each on 16 vCPUs (AMD EPYC, Intel Xeon).", "rev-vdW-DF2 single point on a slab in our DFT code, with a search for lower electronic states, 4 runs (76 to 92 atoms): 47 to 539 s each on 16 vCPUs (AMD EPYC, Intel Xeon).", "a search for a fragment's poses with the learned potential PET-MAD (92 atoms): 1,152 s on 16 vCPUs (AMD EPYC).", "a search for a step's saddles with the learned potential PET-MAD (92 atoms): 1,791 s on 16 vCPUs (AMD EPYC).", "rev-vdW-DF2 search for a saddle and its ends in our DFT code, with the learned potential PET-MAD choosing the steps (92 atoms): 1,758 s on 16 vCPUs (AMD EPYC).", "r²SCAN+rVV10 single point on a slab in our DFT code, with a search for lower electronic states, 2 runs (76 to 92 atoms): 81 to 222 s each on 16 vCPUs (AMD EPYC, Intel Xeon).", "optB88-vdW single point on a slab in our DFT code, with a search for lower electronic states, 2 runs (76 to 92 atoms): 58 to 60 s each on 16 vCPUs (AMD EPYC).", "RPBE single point on a slab in our DFT code, with a search for lower electronic states, 2 runs (76 to 92 atoms): 22 to 29 s each on 16 vCPUs (AMD EPYC).", "rev-vdW-DF2 force constants of an adsorbate by finite differences in our DFT code, 3 runs (92 atoms): 304 to 664 s each on 16 vCPUs (AMD EPYC, Intel Xeon)."]}